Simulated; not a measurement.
{"material": "amorphous Al₄₃Ti₃₆Hf₂₁ oxide", "nominal_atomic_percent": {"Al": 15.44, "Hf": 7.54, "O": 64.09, "Ti": 12.93}, "how_its_cells_were_made": "The learned potential PET-MAD-S 1.6 cooled 6 melts of about 101 atoms (starting temperature 3200 to 4400 K) at 71 to 210 K/ps, with its pressure corrected to DFT's, to 45% of their starting temperature, and then to 300 K in a few ps. VASP, in r²SCAN+rVV10 without spin, then relaxed each glass's atoms and volume at 0 K. Springs kept the hot anions from pairing. So fast a quench leaves more disorder than a real glass has, and the composition may really crystallise or unmix.", "cell": "Number 3 of 6. One cell's values scatter about the glass's.", "atoms_in_the_cell": {"Al": 14, "Hf": 8, "O": 63, "Ti": 13}, "structure": {"method": "A learned potential's quench, last relaxed in r²SCAN+rVV10 by our DFT code.", "cubic_cell_side_angstrom": 10.127, "positions_angstrom": {"Al": [[2.59, 0.3, 0.17], [1.73, 0.56, 5.67], [3.7, 4.65, 0.7], [6.09, 9.12, 5.28], [8.75, 6.04, 8.2], [7.3, 4.95, 2.85], [2.01, 3.17, 5.73], [5.22, 6.7, 7.34], [6.05, 7.37, 2.99], [4.19, 4.89, 3.79], [10.11, 7.91, 5.9], [7.49, 6.28, 5.44], [9.62, 3.99, 4.01], [2.15, 3.09, 9.12]], "Hf": [[9.78, 3.28, 7.41], [1.58, 6.4, 2.66], [2.89, 7.6, 5.64], [8.74, 0.58, 5.87], [2.09, 2.73, 2.57], [9.49, 1.12, 0.4], [4.63, 1.03, 7.96], [6.26, 9.94, 0.38]], "O": [[5.08, 8.83, 3.55], [3.04, 9.13, 9.14], [7.4, 1.08, 1.57], [10.05, 9.52, 4.82], [8.19, 5.67, 9.97], [0.18, 5.1, 8.46], [0.38, 1.45, 6.55], [2.03, 7.06, 9.31], [6.61, 3.34, 2.37], [7.03, 7.68, 4.49], [0.42, 5.86, 0.93], [9.69, 9.17, 7.29], [9.53, 7.62, 9.09], [1.64, 1.96, 4.38], [5.18, 0.46, 6.01], [5.72, 9.6, 8.64], [7.19, 0.28, 4.37], [4.77, 6.91, 9.14], [2.48, 9.59, 4.32], [8.92, 4.4, 2.29], [3.28, 4.6, 9.09], [0.17, 2.49, 1.72], [5.66, 1.75, 9.82], [0.86, 10.01, 9.75], [0.39, 2.53, 9.25], [8.33, 3.03, 0.01], [2.32, 0.89, 1.82], [1.99, 3.71, 0.7], [6.99, 7.01, 8.25], [2.31, 8.44, 2.06], [2.11, 9.29, 6.77], [6.24, 2.84, 4.82], [7.39, 9.33, 6.61], [6.11, 5.49, 6.29], [4.27, 9.77, 0.97], [3.09, 1.62, 9.21], [3.5, 6.13, 6.92], [3.17, 6.22, 1.29], [8.15, 0.28, 9.24], [3.08, 1.65, 6.36], [7.53, 8.29, 0.21], [1.86, 3.65, 7.44], [8.83, 6.8, 6.45], [1.12, 4.51, 3.27], [5.35, 2.82, 7.32], [9.8, 10.11, 2.06], [3.58, 3.73, 4.99], [7.44, 6.56, 1.96], [5.72, 5.64, 3.43], [8.1, 4.94, 4.49], [8.08, 4.48, 7.55], [1.24, 7.09, 6.95], [0.32, 3.98, 5.6], [9.94, 7.62, 2.42], [3.23, 6.35, 4.02], [4.37, 1.34, 3.44], [3.81, 3.9, 2.35], [5.37, 7.61, 1.27], [4.89, 8.02, 6.16], [5.62, 4.71, 0.33], [1.04, 7.38, 4.49], [8.87, 2.26, 4.11], [8.03, 2.23, 6.77]], "Ti": [[3.67, 9.81, 2.88], [2.05, 5.64, 8.07], [3.63, 7.75, 0.27], [6.41, 6.53, 0.03], [7.32, 1.8, 3.38], [9.93, 4.07, 0.73], [8.03, 8.81, 8.31], [9.07, 7.08, 0.83], [0.69, 9.15, 3.08], [6.61, 3.06, 0.54], [1.26, 8.62, 8.41], [6.72, 3.63, 6.52], [4.58, 1.99, 5.12]]}}, "density": {"method": "The volume that VASP's r²SCAN+rVV10 gave after the learned potential's quench.", "known_error": "It was 4% from the measured density (root mean square) in 45 oxide glasses and dense films.", "g_per_cm3": 5.49}, "thermal_conductivity": {"method": "Calculated by the harmonic theory of Allen and Feldman, in r²SCAN+rVV10 without spin, by our plane-wave PAW DFT code. That relaxed the cell's atoms again at its volume, to 0.003 eV/Å, and found its force constants by perturbation theory, at 500 eV and Γ. They were interpolated to 4×4×4 wavevectors, with the long-ranged forces of the Born charges. A mode's diffusivity sums its couplings to the others by the heat flux, and we gave that sum's delta function a Gaussian's standard deviation of 1.4 meV, which is four spacings of the lower half of the modes. The modes have Bose–Einstein statistics, and the structure is frozen at every temperature. Anharmonicity, the long free paths of sound waves, any electrons' heat and a film's interfaces are left out.", "known_error": "It usually reads low, and it failed its check on films. For about 55 bulk oxide glasses at room temperature, it gave a median 0.8 of the measured value, and 0.65 to 1.1 for eight in ten. About a quarter of those were measured as diffusivities, which we multiplied by our own heat capacities. For 19 oxide and nitride films the median was 0.8 too, but that range was 0.5 to 1.6, and it predicted the changes between one laboratory's films no better than assuming none. In–Zn and In–Ga–Zn oxides read 0.45 to 0.75, and no oxide of Hf or Zr could be checked. Other temperatures are nearly unchecked, and the cold values can be much lower still, as Si₃N₄'s was at 100 K.", "at_300_k_w_per_m_k": 1.16, "along_x_y_and_z_at_300_k_w_per_m_k": [1.1, 1.16, 1.21], "by_temperature_w_per_m_k": {"100 K": 0.434, "150 K": 0.688, "200 K": 0.893, "250 K": 1.05, "300 K": 1.16, "400 K": 1.3, "500 K": 1.38, "600 K": 1.43}}, "dielectric_response": {"method": "Perturbation theory in r²SCAN+rVV10 by our DFT code, on a shifted 2×2×2 mesh, with the ions' part from the harmonic modes at Γ. One soft mode can dominate that part in a cell.", "known_error": "These weren't themselves checked against measurements. In 356 oxide cells both constants were a median 2% above those of a method in VASP, whose static constant erred by about 25% against measured oxides. That one was 1.6 to 1.8 times too high for five of nine films with much La or Zr, and only 0.4 to 0.6 of the four highest measured constants, those of Nb₂O₅, SrTa₂O₆, LaLuO₃ and a bismuth borate.", "electronic_dielectric_constant": 4.5, "static_dielectric_constant": 19.9, "mean_born_charges_e": {"Al": 3.18, "Hf": 5.05, "O": -2.31, "Ti": 4.69}}, "notes_on_the_results": {"remarks": ["1 of the 6 melts showed Bragg peaks at first, and ended amorphous only when cooled again, faster."]}, "run_times": ["r²SCAN+rVV10 relaxation, perturbation theory with a field and Allen–Feldman sums in our DFT code (98 atoms): 573 s on 16 vCPUs (AMD EPYC)."]}